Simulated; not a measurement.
{"formula": "YIr2", "space_group": "Fd-3m", "property": "relaxed structure and ground state", "method": {"name": "vdW-DF3-opt2", "program": "VASP 6.6.1", "in_general": "The crystal is relaxed with density functional theory in VASP, a plane-wave PAW code, using vdW-DF3-opt2, a nonlocal van der Waals functional, with spin. DFT starts from a learned potential's guess (PET-MAD or PET-OMat) where that lies near the starting structure, and from the starting structure too where the guess goes far. A few collinear magnetic orders are tried wherever a moment survives, and the relaxation keeps the starting symmetry unless such an order lowers it. All this is at 0 K, for perfectly ordered crystals, without zero-point energy, spin–orbit coupling or a Hubbard U. VASP gives the energies, forces and stresses, and our own optimiser moves the atoms and the cell, with the stress corrected for the finite cutoff."}, "values": {"volume_Å3_per_atom": 17.82, "density_g_per_cm3": 14.7, "formation_energy_eV_per_atom": -0.823, "band_gap_eV": 0.0, "magnetic_order": "none"}, "structure": {"origin_choice": 2, "cell": {"a": 7.534}, "sites": [["Y", "8a", 0.125, 0.125, 0.125], ["Ir", "16d", 0.5, 0.5, 0.5]], "relaxed_in": "vdW-DF3-opt2", "starting_structure": "a measured one from the Crystallography Open Database", "before_relaxation": {"space_group": "Fd-3m", "origin_choice": 2, "cell": {"a": 7.5}, "sites": [["Y", "8a", 0.125, 0.125, 0.125], ["Ir", "16d", 0.5, 0.5, 0.5]]}}, "measured": ["Measured at an unlisted temperature: a = 7.500 Å (Compton and Matthias, Acta Crystallographica 12, 651, 1959; COD 2310885). The relaxed volume is 1.4% larger."], "notes_on_the_results": {"notes": ["Relaxed YIr₂: space group Fd-3m, 6 atoms in the primitive cell, 17.82 Å³ per atom, 14.70 g/cm³", "Neighbours: Y has 12 Ir at 3.12 Å and 4 Y at 3.26 Å. Ir has 6 Ir at 2.66 Å and 6 Y at 3.12 Å [icosahedron].", "Formation energy: −0.823 eV per atom, from hcp Y (space group P6_3/mmc) and fcc Ir (space group Fm-3m).", "Magnetism: no moments. No lower state came from starting with parallel or opposed spins.", "Band gap (vdW-DF3-opt2): none, so it is a metal. The density of states at the Fermi level, averaged over about 0.1 eV, is 0.52 per eV per atom."]}, "run_times": {"this_calculation": ["VASP, vdW-DF3-opt2 single point, 9 runs (6 atoms): from 17 s (6×6×6 k-mesh, light settings) to 62 s (6×6×6 k-mesh, spin-polarised, light settings) on 16 vCPUs, summing to 6.4 min.", "The learned potential PET-OMat, finite-difference Hessian to precondition DFT's relaxation (6 atoms): 13 s on 4 vCPUs (AMD EPYC).", "VASP, vdW-DF3-opt2 relaxation (6 atoms, 6×6×6 k-mesh, 3 steps): 3.8 min on 16 vCPUs (AMD EPYC).", "VASP, vdW-DF3-opt2 single point with band energies (6 atoms, 432 k-points, bands at 45 k-points): 44 s on 16 vCPUs (AMD EPYC).", "Together these used 2.9 vCPU-hours."]}}